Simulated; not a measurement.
{"formula": "Yb3GaC", "space_group": "Pm-3m", "property": "Bader charges", "method": {"name": "r²SCAN, with Bader's analysis of the density", "program": "our DFT code", "known_error": "In our tests on over 100 crystals, our DFT code's and VASP's mean charges of an element differed by 0.01 e in the median, and by about 0.3 e at most, in perchlorates, where our DFT code's match a calculation with all the electrons."}, "notes": ["A Bader charge is not an oxidation state: in a salt it's usually smaller, and in an alloy it also counts how the atoms share the space.", "Our own script averages the atoms' charges, and gives any maximum of the density on a bond between two like atoms of a non-metal or metalloid to those atoms.", "Electrons between the atoms, as in an electride, count as an atom's unless the density has a maximum there.", "The values leave out spin–orbit coupling.", "The remaining notes are on the crystal's structure and ground state.", "r²SCAN binds trivalent Yb too weakly, by about 0.6 eV for each Yb atom beyond its usual error, and divalent YbCl₂ by 0.4, in our tests against measurement. It also puts Yb's filled 4f levels too high, which narrows the gap of a compound of divalent Yb or closes it."], "caution": "The crystal's structure or ground state is in some doubt; see the notes after the results.", "values": {"mean_charges_e": {"Yb": 1.35, "Ga": -1.95, "C": -2.11}, "mean_basin_volumes_Å3": {"Yb": 17.8, "Ga": 40.3, "C": 17.8}}, "structure": {"cell": {"a": 4.813}, "sites": [["Yb", "3c", 0, 0.5, 0.5], ["Ga", "1a", 0, 0, 0], ["C", "1b", 0.5, 0.5, 0.5]], "relaxed_in": "r²SCAN", "starting_structure": "a calculated one from the Materials Project"}, "ground_state": {"method": "r²SCAN", "program": "our DFT code", "energy_above_hull_meV_per_atom": 112, "magnetic_order": "ferromagnetic", "kind_of_order_is_decided_in_this_method": false}, "notes_on_the_results": {"notes": ["The remaining notes are on the crystal's structure and ground state.", "The magnetic order is undecided, since the lowest states are too close to rank with confidence. DFT often gives a metal weak moments that the real one lacks, so this one's may not be real.", "Spin–orbit coupling takes the ground state's density of states at the Fermi level from 2.21 to 3.07 per eV per atom. So large a change may come from a sharp peak, and is then unreliable."]}, "run_times": {"this_property": ["Our DFT code, r²SCAN single point with Bader charges (5 atoms, 1,024 k-points, spin-polarised): 45 s on 4 vCPUs (AMD EPYC)."]}}